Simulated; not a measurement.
{"formula": "Mg2Pt4Zn3", "space_group": "C2/m", "property": "optical response and colour of a metal", "method": {"name": "r²SCAN", "program": "dft", "known_error": "In our tests on 21 metals, its reflectance near 633 nm missed the measured one by 4 percentage points in the median, but by 19 to 28 in copper, TiN and AuAl₂, and in an earlier test by 38 in VN."}, "notes": ["The spectrum is that of independent particles, without local fields or spin–orbit coupling. The free electrons' damping isn't calculated, but taken as 0.1 eV. The transitions between bands are smeared by 0.1 eV, and their lifetimes, which would smooth peaks and dips, are left out.", "A reflectance is a flat surface's at normal incidence, and the colour is that of its mirror reflection in daylight. They and ε are means over polarisations. The film is free-standing and has that mean ε, and the sunlight is AM1.5G. The sphere is far smaller than the wavelength, and a value for a range is a mean over photon energy.", "The lowest plasmon is taken as the first energy at which ε₁ rises through zero with an ε₂ under 2, or under 5 if that zero is sharp. The strongest peak of energy loss can lie far higher. Over 8 eV ε₁ often grazes zero, so the plasmon can be many eV wide, and another zero could have counted. Its energy hasn't been tested against measurement."], "structure": {"cell": {"a": 8.278, "b": 4.032, "c": 8.209, "beta": 103.72}, "sites": [["Mg", "4i", 0.3254, 0, 0.7815], ["Pt", "4i", 0.0182, 0, 0.3339], ["Pt", "4i", 0.3357, 0, 0.1119], ["Zn", "2a", 0, 0, 0], ["Zn", "4i", 0.3454, 0, 0.4435]], "relaxed_in": "r²SCAN", "starting_structure": "a calculated one from the Alexandria database"}, "values": {"unscreened_plasma_energy_of_free_electrons_eV": 5.98, "least_unscreened_plasma_energy_over_polarisations_eV": 4.76, "polarisation_of_plasmon_and_onset": "in the direction in which the crystal conducts best", "lowest_plasmon_eV": 15.92, "interband_onset_eV": null, "reflectance_percent": {"450 nm": 53, "550 nm": 59, "633 nm": 61, "650 nm": 60}, "permittivity_at_633_nm": {"ε1": -6.9, "ε2": 17}, "interband_ε2": {"0.5 eV": 77, "0.75 eV": 45, "1 eV": 33, "1.25 eV": 20, "1.5 eV": 16, "2 eV": 16, "3 eV": 8.9, "5 eV": 6.6}, "plasmonic_quality_−ε1/ε2_at_633_nm": 0.42, "colour_CIELAB": {"L*": 81, "a*": -1, "b*": 5, "C*": 5}, "sunlight_absorbed_by_an_opaque_piece_percent": 33, "daylight_through_a_10_nm_film_percent": 28, "width_of_hyperbolic_range_eV": 0.0, "absorption_of_a_small_sphere_in_water_um2_per_um3": {"400 to 700 nm": 22, "700 to 1350 nm": 5.2}, "mean_interband_ε2_from_800_to_2500_nm": 34}, "ground_state": {"method": "r²SCAN", "program": "dft", "energy_above_hull_meV_per_atom": 51, "magnetic_order": "none"}, "notes_on_the_results": {"notes": ["The free electrons' plasma energy is 5.98 eV (6.6 at 8° from a, 6.4 along b and 4.8 nearly perpendicular to the ab plane). The plasmon is given for light polarised in the direction in which the crystal conducts best. That polarisation's ε₁ first rises through zero at 8.51 eV, but with an ε₂ of 3.3 that is too damped to count as a plasmon. With such a loss a zero counts only if its width is under a fifth of its energy, and this one's width is more than that energy. The lowest zero that is sharp, or has little loss, is the plasmon at 15.92 eV.", "For light polarised in the direction in which the crystal conducts best, the ε₂ of the transitions between bands is already over 1 at 0.3 eV, the lowest energy that is looked at, so no onset is given. A clear window, in which it stays under 1 just above the plasmon, is looked for only where the plasmon lies under 5 eV.", "At 633 nm, by axis, ε is −13 + 15i at 31° from a, −4.7 + 19i at 44° from c and −3.0 + 15i along b. Depending on the polarisation, the reflectance runs from 54 to 70%, a contrast of 16 points.", "The absorption of a small sphere of it in water has no strong, clear peak between 0.5 and 5 eV, but rises to 71 μm² per μm³ by 5 eV. The sphere's plasmon needs ε₁ near −3.5 and a small ε₂."]}, "run_times": {"this_property": ["r²SCAN single point with independent-particle optics (9 atoms, 540 k-points, 270-point k-mesh for the optics, 128 bands, k·p interpolation between the k-points): 54 s on 16 vCPUs (Intel Xeon)."]}}